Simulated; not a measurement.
{"title": "The residual resistivity of W2N (fcc metal with ordered N in half of its octahedral holes) with H on sites of N, 12.0 for each 100 of all its sites, which is 36% of its N sites", "composition, at.%": {"W": 66.7, "N": 21.4, "H": 12.0}, "the perfect crystal": "W2N (fcc metal with ordered N in half of its octahedral holes), I4_1/amd (141)", "series": ["The residual resistivity of W2N (fcc metal with ordered N in half of its octahedral holes) with H on sites of N", "The residual resistivity of W2N (fcc metal with ordered N in half of its octahedral holes) with defects, about 12 for each 100 of all the crystal's sites", "The residual resistivity of nitrides with H on sites of N, about 12 for each 100 of all the crystal's sites"], "method": "The Kubo–Greenwood formula, summed by our own script on the levels and velocities of plane-wave PAW DFT in VASP 6.6.1, in r²SCAN, PBEsol and LDA, all on structures that PBEsol relaxed at 520 eV on 2×2×2 k-points. Each method has one self-consistent run on each cell, on 8 other inequivalent k-points, at 400 eV, with a Gaussian smearing of 0.1 eV and the PBE PAW datasets H, N and W. The runs have no spin, and no moments were tried. A periodic cell conducts perfectly by itself, so each one's conductivity, as a mean over directions, was summed with an added scattering rate η of 0.1 to 0.5 eV (a Lorentzian's half width), and fitted to 1/(ρ + aη) + cη. The result is the cells' mean ρ, and the extrapolation is our own. The atoms are at rest, so it leaves out phonons, as well as grain boundaries, surfaces, spin–orbit coupling and localisation beyond the cell.", "structures found by": "Three supercells of different shapes each had 128 W and 64 N sites. In each, 23 random N atoms were replaced by H. Each cell was shaken and relaxed on the learned potential PET-MAD, and PBEsol then relaxed its atoms and its cell. The disorder is frozen in, and wasn't annealed. We didn't calculate whether the crystal would hold so much, or would hold it in this form, so a real film may instead have other defects, clusters or a second phase.", "our tests": "We compared about 680 of our results with about 3 defects for each 100 sites, in PBEsol, with the dilute limit by another method and program, which they needn't match exactly. In hosts with ample carriers, about 530 defects with no spin gave a median of 0.99 times that limit, with four fifths between 0.78 and 1.22 times, and all between 0.3 and 2.5. Another 70 weak scatterers, whose limit is under 5 µΩ·cm, gave 0.8 to 2.3 times, and 34 that were run with spin 0.2 to 1.9. In semimetals and other hosts with few carriers, 46 gave 0.1 to 3.3 times. That leaves out the cases that we call unresolved and ten whose guests lay in another place, and no larger amount was compared. The functionals share these errors, so their spread is no bound on them.", "lab check": "This method narrowly passed its lab check on crystals. r²SCAN (or PBEsol, for three with moments) was off by a factor of 1.32 on average, where our limit for passing is 1.35, against the measured residual resistivities of 21 crystals with 2 to 26% of vacancies or solutes. It gave 0.6 to 1.3 times the measured value, but 3.5 times for one nitride whose perfect crystal is unstable. It put in the right order all ten pairs that differ only in amount, and whose measured values differ by over 20%. None had interstitials or exchanged atoms, and none was of NiAl, TiN, Ru, Mo, Rh or Ir.", "doubts": ["Some of these results are doubtful; see the notes after them."], "results": {"r²SCAN": {"the residual resistivity, in µΩ·cm": 82.4, "the same from each cell alone, µΩ·cm": [72.3, 86.5, 88.3], "the same from η of 0.2 to 0.6 eV, µΩ·cm": 87.0, "the same for the perfect crystal, which should give zero, µΩ·cm": 2.6, "states at the Fermi level, per eV and atom": 0.41, "the perfect crystal's states there": 0.56}, "PBEsol": {"the residual resistivity, in µΩ·cm": 78.6, "the same from each cell alone, µΩ·cm": [68.8, 81.9, 85.1], "the same from η of 0.2 to 0.6 eV, µΩ·cm": 83.4, "the same for the perfect crystal, which should give zero, µΩ·cm": 2.8, "states at the Fermi level, per eV and atom": 0.43, "the perfect crystal's states there": 0.6}, "LDA": {"the residual resistivity, in µΩ·cm": 77.8, "the same from each cell alone, µΩ·cm": [68.1, 81.0, 84.4], "the same from η of 0.2 to 0.6 eV, µΩ·cm": 82.6, "the same for the perfect crystal, which should give zero, µΩ·cm": 2.8, "states at the Fermi level, per eV and atom": 0.43, "the perfect crystal's states there": 0.6}}, "the methods' range, as % of their mean": 6, "the resistivity over the number of defects for each 100 of all the sites, µΩ·cm": {"r²SCAN": 6.9, "PBEsol": 6.6, "LDA": 6.5}, "each element's rough share of the states at the Fermi level within the atoms' spheres, in r²SCAN, %": {"W": 97, "N": 3, "H": 0}, "the relaxed cells, in PBEsol": {"density, g/cm³": 18.0, "the perfect crystal's density, g/cm³": 17.8, "swelling over the perfect crystal with as many sites, % by volume (unsure by 0.5 points or more)": -2.4, "the largest principal strain of any cell against the perfect crystal, at equal volumes, % (unsure by up to 2 points)": 2.1, "rms move of the atoms from their sites, Å": 0.08, "shortest and typical distance from an atom of the first element to the nearest of the second, Å": {"H–H": [2.74, 2.81], "H–N": [2.83, 2.91], "H–W": [1.96, 2.01], "N–N": [2.74, 2.81], "N–W": [2.04, 2.08], "W–W": [2.65, 2.74]}}, "the first cell": {"vectors, Å": [[-6.263, -10.452, -4.006], [10.445, -6.274, -4.01], [2.078, -6.235, 11.935]], "atoms, Å": [["H", 2.07, -14.67, -4.1], ["H", 2.1, -18.81, 4.05], ["H", 2.12, -16.77, 5.92], ["H", 4.2, -14.57, 1.92], ["H", 6.2, -16.71, 5.9], ["H", 0.02, -10.4, 1.92], ["H", 4.21, -12.56, 0.01], ["H", 6.33, -12.51, 5.91], ["H", 8.3, -12.49, 0.05], ["H", 8.33, -10.46, 1.99], ["H", 8.31, -14.52, 1.93], ["H", 0.01, -8.38, 0.0], ["H", 4.22, -6.25, 1.96], ["H", 2.19, -4.19, -1.95], ["H", 6.33, -10.42, 3.93], ["H", 8.33, -8.38, 0.0], ["H", 6.28, -4.16, -1.96], ["H", 10.35, -10.45, 3.96], ["H", 10.42, -12.47, 5.94], ["H", 4.22, -4.22, -0.06], ["H", 6.24, -6.28, 3.94], ["H", 12.48, -12.49, 7.92], ["H", 4.11, -14.64, -6.03], ["N", 2.07, -12.51, -2.04], ["N", 4.09, -16.73, -0.07], ["N", 6.27, -14.61, -3.98], ["N", 6.27, -12.52, -2.13], ["N", 6.21, -18.8, 3.84], ["N", -4.21, -12.53, -0.02], ["N", 6.3, -16.68, -2.04], ["N", -2.13, -10.49, -3.96], ["N", -2.12, -8.36, -2.06], ["N", -2.13, -14.62, 3.93], ["N", -2.1, -12.47, 5.94], ["N", 0.03, -12.56, -0.1], ["N", 2.08, -10.5, -3.95], ["N", 2.09, -8.32, -2.08], ["N", 2.07, -14.63, 3.96], ["N", 2.15, -12.54, 5.94], ["N", 4.18, -10.41, 1.94], ["N", 6.27, -10.45, -3.97], ["N", 6.26, -8.31, -2.08], ["N", 6.26, -14.58, 3.93], ["N", -2.11, -10.41, 3.96], ["N", 0.04, -6.27, 1.99], ["N", -0.02, -12.53, 7.91], ["N", -0.01, -10.35, 9.96], ["N", 2.14, -10.43, 4.0], ["N", 2.04, -8.34, 5.94], ["N", 4.19, -8.36, -0.05], ["N", 4.16, -12.55, 7.93], ["N", 6.23, -8.37, 6.0], ["N", 2.09, -16.73, -2.0], ["N", 8.37, -12.5, 7.97], ["N", 4.18, -18.77, 1.94], ["N", 0.02, -4.17, 0.04], ["N", 0.01, -2.07, 2.01], ["N", 0.02, -8.32, 7.94], ["N", 2.05, -6.26, 4.02], ["N", 2.06, -4.16, 5.9], ["N", -2.06, -12.55, -1.97], ["N", 4.25, -8.34, 7.89], ["N", -2.08, -16.73, 5.89], ["N", 0.04, -14.59, 2.0], ["W", 2.11, -14.61, -2.03], ["W", 4.17, -14.64, -3.99], ["W", 4.14, -14.62, -0.09], ["W", 2.14, -14.61, 1.86], ["W", 2.08, -18.8, 6.03], ["W", 4.12, -18.79, 4.06], ["W", 2.11, -12.6, -4.16], ["W", 0.01, -12.63, -2.23], ["W", 4.15, -16.66, 2.04], ["W", 6.23, -16.67, 0.08], ["W", 6.26, -16.68, 3.9], ["W", 4.16, -16.71, 5.87], ["W", 6.25, -14.6, -1.85], ["W", -2.04, -8.34, 0.05], ["W", -2.09, -8.33, 3.93], ["W", 6.25, -14.6, 1.86], ["W", 4.17, -12.55, -5.99], ["W", -2.12, -12.5, 8.08], ["W", 6.24, -12.53, -4.25], ["W", 4.17, -12.55, -2.05], ["W", -4.21, -12.52, 2.12], ["W", -2.09, -12.51, 0.14], ["W", -2.07, -12.53, 3.81], ["W", 6.25, -18.8, 1.72], ["W", -2.09, -10.44, -1.84], ["W", 0.0, -10.46, -4.01], ["W", 0.01, -10.46, -0.08], ["W", -2.04, -10.43, 1.85], ["W", -2.1, -14.6, 6.06], ["W", -0.01, -14.6, 4.12], ["W", -0.01, -14.61, 7.75], ["W", -4.23, -8.37, -2.1], ["W", 0.02, -12.49, 2.02], ["W", 2.14, -12.53, 0.07], ["W", 2.09, -12.52, 3.81], ["W", 0.01, -12.52, 5.8], ["W", 2.12, -10.44, -1.83], ["W", 4.19, -10.45, -4.0], ["W", 4.19, -10.48, -0.14], ["W", 2.06, -10.43, 1.88], ["W", 2.1, -14.66, 6.05], ["W", 4.18, -14.62, 3.95], ["W", 4.22, -14.62, 7.73], ["W", 0.01, -8.35, -2.01], ["W", 4.17, -12.51, 1.99], ["W", 6.26, -12.53, 0.01], ["W", 6.28, -12.52, 3.89], ["W", 4.25, -12.49, 5.81], ["W", 6.29, -10.43, -1.83], ["W", 8.35, -10.44, -3.87], ["W", 8.35, -10.43, -0.06], ["W", 6.28, -10.45, 1.89], ["W", 6.26, -14.61, 6.0], ["W", 8.35, -14.6, 3.96], ["W", 6.24, -8.35, -4.21], ["W", 4.18, -8.37, -2.18], ["W", 8.35, -12.5, 2.03], ["W", -0.08, -6.24, 4.09], ["W", 10.42, -12.53, 3.9], ["W", 8.37, -12.47, 5.87], ["W", -2.11, -10.36, 6.06], ["W", 0.0, -10.44, 3.96], ["W", 0.0, -10.42, 7.83], ["W", 8.31, -16.69, 5.84], ["W", 0.01, -8.34, 1.99], ["W", 2.07, -8.34, 0.05], ["W", 2.1, -8.35, 3.8], ["W", -0.08, -8.35, 5.84], ["W", -2.09, -6.26, -1.9], ["W", 2.09, -12.47, 8.08], ["W", -0.01, -6.3, -0.12], ["W", 8.36, -12.55, -2.04], ["W", 2.08, -10.42, 6.12], ["W", 4.25, -10.43, 4.04], ["W", 4.16, -10.42, 7.94], ["W", 2.12, -10.41, 9.86], ["W", 4.21, -8.3, 2.06], ["W", 6.3, -8.33, 0.06], ["W", 6.3, -8.35, 3.91], ["W", 4.17, -8.33, 5.76], ["W", 2.11, -6.22, -1.9], ["W", 6.25, -12.5, 7.96], ["W", 4.17, -6.28, -0.04], ["W", 2.13, -6.27, 1.9], ["W", 6.26, -10.44, 5.99], ["W", 8.34, -10.41, 4.01], ["W", 8.35, -10.44, 7.92], ["W", 4.19, -4.24, -2.04], ["W", 8.32, -8.36, 2.01], ["W", 10.39, -8.36, 0.1], ["W", 4.12, -18.86, -0.16], ["W", 2.07, -18.82, 1.96], ["W", 6.26, -6.2, -1.86], ["W", 10.44, -12.5, 7.98], ["W", 8.39, -6.27, -0.09], ["W", 6.29, -6.24, 1.93], ["W", 10.43, -10.41, 5.99], ["W", -4.24, -14.62, 4.02], ["W", 6.23, -20.88, 3.87], ["W", 2.09, -14.66, -6.1], ["W", -0.08, -4.17, 2.14], ["W", 2.08, -4.17, 0.05], ["W", 2.1, -4.17, 3.79], ["W", 10.42, -10.44, 1.9], ["W", 10.45, -14.52, 6.03], ["W", 2.11, -8.34, 8.08], ["W", 0.01, -2.03, -0.1], ["W", 8.35, -8.33, -2.04], ["W", 2.06, -6.26, 6.14], ["W", 4.16, -6.25, 4.01], ["W", 4.17, -6.26, 7.8], ["W", 2.09, -6.24, 9.89], ["W", 4.17, -4.17, 2.03], ["W", 0.01, -14.67, -3.97], ["W", 0.0, -14.68, -0.12], ["W", -2.09, -14.65, 1.81], ["W", 4.18, -8.37, 10.02], ["W", 6.35, -8.36, 8.1], ["W", -2.09, -12.59, -4.1], ["W", -4.17, -12.52, -2.16], ["W", -0.02, -16.71, 1.98], ["W", 2.01, -16.7, 0.09], ["W", 2.07, -16.7, 3.92], ["W", 0.06, -16.7, 5.86], ["W", 4.18, -16.72, -5.98], ["W", -4.23, -10.44, -3.93], ["W", -4.18, -10.44, -0.16], ["W", 4.18, -16.71, -2.2]]}, "notes_on_the_results": {"doubts": ["In our other runs this crystal has imaginary harmonic phonons in PBEsol, though those hadn't converged with their meshes, and the perfect supercell's atoms moved little here. "]}, "run_times": ["relaxations with the learned potential PET-MAD, and not DFT, 4 runs (192 atoms): 22 to 38 s each on 4 vCPUs (Intel Xeon).", "PBEsol relaxation, in VASP, 4 runs (192 atoms): 1,873 to 3,128 s each on 32 vCPUs (AMD EPYC, Intel Xeon).", "r²SCAN single point with optical matrix elements, in VASP, 6 runs (192 atoms): 1,267 to 2,046 s each on 32 vCPUs (AMD EPYC, Intel Xeon).", "PBEsol single point with optical matrix elements, in VASP, 6 runs (192 atoms): 944 to 1,634 s each on 32 vCPUs (AMD EPYC, Intel Xeon).", "LDA single point with optical matrix elements, in VASP, 6 runs (192 atoms): 734 to 1,587 s each on 32 vCPUs (AMD EPYC, Intel Xeon)."]}